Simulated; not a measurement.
{"formula": "Ca2RhGa7", "space_group": "P-4m2", "property": "plasma frequency and Fermi velocity", "method": {"name": "r²SCAN", "program": "The DFT code and BoltzTraP2 26.3.1", "known_error": "In our tests on 28 metals, its plasma frequencies missed the measured ones by 13% in the median and were mostly too high, most of all in the magnets Fe and FeSn, at 1.7 and 2.6 times the measured."}, "notes": ["BoltzTraP2 interpolated the bands from 4761 irreducible k-points. The sums over the Fermi surface are at 300 K, without spin–orbit coupling. The plasma frequency is Drude's, unscreened. All electrons are taken to have one mean free path λ, which isn't calculated. Correlations that make electrons heavier are left out."], "structure": {"cell": {"a": 4.155, "c": 10.969}, "sites": [["Ca", "2g", 0, 0.5, 0.2419], ["Rh", "1a", 0, 0, 0], ["Ga", "1b", 0.5, 0.5, 0], ["Ga", "1c", 0.5, 0.5, 0.5], ["Ga", "1d", 0, 0, 0.5], ["Ga", "2g", 0, 0.5, 0.6414], ["Ga", "2g", 0, 0.5, 0.8688]], "relaxed_in": "r²SCAN", "starting_structure": "a calculated one from the Alexandria database"}, "values": {"plasma_frequency_eV": 4.75, "rms_fermi_velocity_1e5_m_per_s": 6.7, "resistivity_times_mean_free_path_1e-16_ohm_m2": 15.6, "lowest_plasma_frequency_eV": 2.97, "highest_plasma_frequency_eV": 5.43, "resistivity_times_mean_free_path_along_best_axis_1e-16_ohm_m2": 12.2, "resistivity_times_mean_free_path_along_worst_axis_1e-16_ohm_m2": 35.2}, "ground_state": {"method": "r²SCAN", "program": "dft", "energy_above_hull_meV_per_atom": 72, "magnetic_order": "none"}, "notes_on_the_results": {"notes": ["The plasma frequency is 5.43 eV in the ab plane and 2.97 along c, with a root mean square of 4.75. On their own k-mesh, these sums have 0.36 states per eV and atom at the Fermi level.", "The resistivity times λ is 12.2 × 10⁻¹⁶ Ω m² in the ab plane and 35.2 along c, with a harmonic mean of 15.6."]}, "run_times": {"this_property": ["r²SCAN single point with band energies (10 atoms, 256 k-points, bands at 50 k-points): 23 s on 4 vCPUs (AMD EPYC).", "r²SCAN single point with band energies, 11 runs (10 atoms, 256 k-points): from 10 s (bands at 115 k-points) to 74 s (bands at 2,381 k-points) on 16 vCPUs (AMD EPYC), summing to 6.6 min.", "BoltzTraP2, band interpolation and Boltzmann transport, 5 runs (10 atoms, 5 bands): from 5 s (50 irreducible k-points) to 30 s (1,768 irreducible k-points) on 4 vCPUs (AMD EPYC), summing to 55 s.", "BoltzTraP2, band interpolation and Boltzmann transport (10 atoms, 5 bands, 4,761 irreducible k-points): 1.7 min on 32 vCPUs (Intel Xeon).", "Together these used 2.8 vCPU-hours."]}}